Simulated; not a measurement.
{"formula": "Hf2Zr13", "space_group": "P-1", "property": "relaxed structure and formation energy", "method": {"name": "r²SCAN", "program": "dft", "known_error": "On alloys and other crystals with few anions or none in our tests, it missed measured formation enthalpies by 0.05 eV per atom and volumes by 1.5% on average. Its competing phases and elements may have used any of our builds. Put on one zero, their energies agreed within 0.13 meV per atom in nine of ten, but about one magnetic run in fifty ended in another state."}, "notes": ["A learned potential took the relaxation's first steps, and DFT finished it. No distortion of lower symmetry was looked for, except any that an order of spins or orbitals brings, so the crystal may be unstable against one.", "The values with spin–orbit coupling rest on a further run, with no atom moved. All the others leave it out.", "The hull is built from a list of measured and predicted phases of these elements, in the same method. Most of those were relaxed by a learned potential and then loosely by DFT, which in a few left the potential's cell as it was.", "In our tests the cohesive energies of 22 transition metals missed by 0.4 eV per atom on average, and a compound carries its elements' errors in proportion.", "The states at the Fermi level are averaged over about 0.1 eV.", "A label such as Zr1 counts that element's sites, in the structure's order.", "The formation energy is relative to hcp Hf and ω-Zr (lower in r²SCAN than its usual form).", "Our list of phases has no other structure of this formula, so none was compared."], "values": {"formation_energy_eV_per_atom": 0.024, "energy_above_hull_meV_per_atom": 37, "cohesive_energy_eV_per_atom": 5.76, "band_gap_eV": 0.0, "states_at_fermi_level_per_eV_per_atom": 0.83, "unenhanced_sommerfeld_coefficient_mJ_per_K2_per_mol_of_atoms": 1.96, "density_g_per_cm3": 7.37, "volume_Å3_per_atom": 23.16, "magnetic_order": "none", "formation_energy_with_spin_orbit_eV_per_atom": 0.024, "band_gap_with_spin_orbit_eV": 0.0, "states_at_fermi_level_with_spin_orbit_per_eV_per_atom": 0.84, "dimensions_of_bonding": 3, "is_polar": false, "nearest_neighbours_Å": {"Hf–Zr": 2.9, "Zr–Zr": 2.9}, "neighbours": {"Hf": "11 Zr at 2.90 to 3.33 Å", "Zr1": "12 Zr at 3.16 to 3.36 Å and 2 Hf at 3.33 Å", "Zr2 and Zr6": "2 Hf at 2.96 to 3.20 Å and 10 Zr at 2.97 to 3.37 Å [anticuboctahedron]", "Zr3": "2 Hf at 2.90 and 3.16 Å and 9 Zr at 2.96 to 3.35 Å", "Zr4": "12 Zr at 2.96 to 3.36 Å [anticuboctahedron]", "Zr5": "11 Zr at 3.15 to 3.37 Å and 3 Hf (2 at 3.32 and 1 at 3.33 Å)", "Zr7": "10 Zr at 2.90 to 3.35 Å and 1 Hf at 3.15 Å"}, "lowest_mixture_of_other_formulas": [{"formula": "Zr", "share_of_atoms": 0.6}, {"formula": "HfZr2", "space_group": "P6/mmm", "share_of_atoms": 0.4, "formation_energy_eV_per_atom": -0.03, "structure_is_from": "OQMD"}], "energy_above_that_mixture_meV_per_atom": 37}, "structure": {"cell": {"a": 6, "b": 7.794, "c": 8.113, "alpha": 68.72, "beta": 82.84, "gamma": 80.12}, "sites": [["Hf", "2i", 0.201, 0.7986, 0.4], ["Zr", "1a", 0, 0, 0], ["Zr", "2i", 0.0977, 0.4122, 0.6952], ["Zr", "2i", 0.133, 0.2013, 0.2668], ["Zr", "2i", 0.2351, 0.5892, 0.97], ["Zr", "2i", 0.3312, 0.0015, 0.6645], ["Zr", "2i", 0.4317, 0.4134, 0.3624], ["Zr", "2i", 0.4672, 0.2015, 0.9323]], "relaxed_in": "r²SCAN", "before_relaxation": {"source": "a calculated one from the Alexandria database", "space_group": "P-1", "cell": {"a": 6.001, "b": 7.792, "c": 8.111, "alpha": 68.66, "beta": 82.58, "gamma": 80.03}, "sites": [["Hf", "2i", 0.2011, 0.7981, 0.4005], ["Zr", "1a", 0, 0, 0], ["Zr", "2i", 0.0977, 0.411, 0.6956], ["Zr", "2i", 0.1331, 0.2018, 0.2667], ["Zr", "2i", 0.2351, 0.59, 0.9695], ["Zr", "2i", 0.3312, 0.0013, 0.6648], ["Zr", "2i", 0.4316, 0.4126, 0.3628], ["Zr", "2i", 0.4672, 0.2022, 0.932]]}}, "notes_on_the_results": {"notes": ["The relaxed crystal is itself among the listed phases, one from Alexandria.", "No lower state came from starting with parallel or opposed spins."]}, "run_times": {"relaxation_and_ground_state": ["The learned potential PET-MAD, first guess at the structure, which DFT may not use (15 atoms): 19 s on 4 vCPUs (AMD EPYC).", "r²SCAN single point, 24 runs (15 atoms): from 8 s (96 k-points, light settings) to 50 s (96 k-points, spin-polarised, light settings) on 16 vCPUs, summing to 12 min.", "r²SCAN relaxation (15 atoms, 112 k-points, 6 steps): 36 s on 16 vCPUs (Intel Xeon).", "r²SCAN single point with band energies (15 atoms, 144 k-points, bands at 354 k-points): 27 s on 16 vCPUs (AMD EPYC).", "r²SCAN single point with density of states (15 atoms, 60 k-points, 480-point k-mesh for the density of states): 13 s on 16 vCPUs (AMD EPYC).", "r²SCAN+SOC single point with density of states (15 atoms, 60 k-points, 480-point k-mesh for the density of states): 4.1 min on 16 vCPUs (Intel Xeon).", "Together these used 4.7 vCPU-hours."]}}